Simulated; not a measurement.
{"formula": "MgSn(BO3)2", "space_group": "R-3", "property": "point defect", "of": {"defect": "N on O's site"}, "method": {"name": "r²SCAN supercell at one k-point, searched from several starting structures in PBEsol, corrected for its size, and set against HSE06's band edges", "program": "VASP 6.6.1, with our DFT code for the band edges and the permittivity, and pydefect 0.10.1 for the correction", "known_error": "Twenty-four acceptors' levels were 0.26 eV from measured ones on average, and mostly too deep; formation energies were 0.5 eV off for Schottky and Frenkel pairs, nearly all in halides, and a like calculation of neutral oxygen vacancies was 0.8 eV off."}, "notes": ["Charges from +3 to −1 were calculated, in a supercell of 110 atoms whose images lie 10.3 Å apart. There, at one mean-value k-point, away from Γ, VASP relaxed 15 defect structures with PBEsol, and then, with r²SCAN, the best at each charge that the defect held. A relaxation stops, often at its first step in the second functional, once it is predicted to gain under 4 meV more in the first or 8 meV in the second, and that gain is counted. One that runs out of steps may have up to 50 meV left. The size correction (after Kumagai and Oba) uses a static permittivity of 7.4 to 8.4 by axis.", "N₂ and O₂ are taken as no richer than at 1000 K and 1 bar, and all else is at 0 K.", "The remaining notes are on the crystal's structure and ground state.", "The gap in r²SCAN is typically 20 to 30% too narrow, by our tests."], "caution": "Some of these results are doubtful; see the notes after them.", "structure": {"cell": {"a": 4.715, "c": 14.937}, "sites": [["Mg", "3a", 0, 0, 0], ["Sn", "3b", 0, 0, 0.5], ["B", "6c", 0, 0, 0.248], ["O", "18f", 0.0024, 0.2932, 0.2485]], "relaxed_in": "r²SCAN", "starting_structure": "a calculated one from the Materials Project"}, "values": {"host_band_gap_eV": 5.84, "stable_charges": [3, 2, 1, 0, -1], "transition_levels": [{"charges": "+3/+2", "above_valence_band_eV": 0.29, "below_conduction_band_eV": 5.55}, {"charges": "+2/+1", "above_valence_band_eV": 1.08, "below_conduction_band_eV": 4.76}, {"charges": "+1/0", "above_valence_band_eV": 1.44, "below_conduction_band_eV": 4.4}, {"charges": "0/-1", "above_valence_band_eV": 3.32, "below_conduction_band_eV": 2.52}], "formation_energy_with_fermi_level_at_valence_band_top_eV": {"+3": 0.02, "+2": 0.31, "+1": 1.4, "0": 2.84, "-1": 6.15}, "formation_energy_with_fermi_level_in_mid_gap_eV": 2.84, "growth_for_these_energies": {"favours_the_defect": "most", "chemical_potentials_from_elements_at_0_K_eV": {"N": -1.03, "O": -2.91}, "in_equilibrium_with": ["N₂ gas at 1000 K and 1 bar", "elemental Sn", "solid Mg₂B₂O₅ from the Materials Project", "solid MgB₄O₇ from the Materials Project"]}, "unpaired_electrons": {"+3": 0, "+2": 1, "+1": 0, "0": 1, "-1": 0}, "capture_of_a_carrier": {"charge_before": -1, "captures": "hole", "zero_phonon_line_eV": 3.32, "relaxation_energy_eV": 1.14, "mean_phonon_energy_meV": 98, "huang_rhys_factor": 11.6, "classical_barrier_to_nonradiative_capture_eV": 1.04, "emission_peak_if_radiative_eV": 2.18, "emission_width_at_300_K_eV": 0.81}}, "ground_state": {"method": "r²SCAN", "program": "our DFT code", "energy_above_hull_meV_per_atom": 0, "magnetic_order": "none"}, "notes_on_the_results": {"notes": ["Aligned by the mean electrostatic potential, HSE06's valence-band top lies 0.89 eV below r²SCAN's, and its conduction-band bottom 0.25 eV above r²SCAN's, whose gap is 4.70 eV with the supercell's settings. These values leave out spin–orbit coupling, which hardly changes the ground state's gap. Unless it is said below, a deep level stays put while those edges move, so its depth changes by that edge's shift.", "At a charge of −1, it has 1 B at 1.38 Å, 1 Sn at 1.99 Å and 1 Mg at 2.03 Å, where O had 1 B at 1.38 Å, 1 Sn at 2.07 Å and 1 Mg at 2.11 Å. At a charge of 0, with one unpaired electron and 77% of the atoms' spin on one N, it has 1 B at 1.45 Å, 1 Sn at 2.10 Å and 1 Mg at 2.14 Å, where O had 1 B at 1.38 Å, 1 Sn at 2.07 Å and 1 Mg at 2.11 Å. At a charge of +1, it has 1 B at 1.48 Å, 1 O at 1.53 Å and 1 Sn at 2.12 Å, where O had 1 B at 1.38 Å, 1 Sn at 2.07 Å and 1 Mg at 2.11 Å (of which 1 Mg is now 2.42 Å away), and lies 0.6 Å off the site, and one O atom has moved 0.8 Å towards the defect's site. At a charge of +2, with one unpaired electron and 61% of the atoms' spin on one N, it has 1 O at 1.37 Å, 1 B at 1.51 Å and 1 Sn at 2.19 Å, where O had 1 B at 1.38 Å, 1 Sn at 2.07 Å and 1 Mg at 2.11 Å (of which 1 Mg is now 2.93 Å away), and lies 0.9 Å off the site, and one O atom has moved 0.8 Å towards the defect's site. At a charge of +3, it has 2 O at 1.42 to 1.53 Å, 1 B at 1.53 Å and 1 Mg at 2.21 Å, where O had 1 B at 1.38 Å, 1 Sn at 2.07 Å and 1 Mg at 2.11 Å (of which 1 Sn is now 3.66 Å away), and lies 1.5 Å off the site.", "At a charge of −1 the defect can capture a hole from the valence-band top, which frees 3.32 eV. The atoms then move, by 1.9 amu^½ Å in mass-weighted distance, and give 1.14 eV to phonons, so the emission peaks at 2.18 eV. Of that relaxation, 0.37 eV is the correction for the cell's size, mostly for the ions' polarisation beyond it. The motion and its forces are only those within the cell. By the forces that set off that motion, the phonons' mean energy is 98 meV, and so the Huang–Rhys factor is 12. That makes the band 0.79 eV wide at half its height in the cold, and 0.81 eV at 300 K. The two states' parabolas cross 1.0 eV up, which is the classical barrier to capture without light. Any error in HSE06's gap passes into these energies. Stiff modes rule the phonons' mean energy, so the Huang–Rhys factor is a lower bound. The hole is taken from its band's edge, though by this method it first traps itself in this crystal, by 0.70 eV, which would lower the zero-phonon line by as much. In our tests in GaN, this method's emission peaks were 0.15 to 0.9 eV too low.", "That near the valence-band top, and at so high a charge, (+3/+2) may not lie in the gap at all, given the error of the correction for the cell's size.", "The size correction reaches 1.9 eV, so the energy at a charge of +3 is less sure. The level (+3/+2) lies inside r²SCAN's own valence band, and would leave the gap if it moved with that edge to HSE06's. By this method, the last hole at a charge of +3 is bound hardly more deeply, if at all, than one that traps itself in the perfect crystal, which gains 0.70 eV with its self-interaction avoided. So it may belong or pass to the host, and that charge may not be stable. Only the nearest neighbours are listed, so longer bonds may be left out. HSE06 often makes so wide a gap too narrow, by a few tenths of an eV or, in the widest, by over 2 eV, so levels may lie further from one edge or both than is given, and one just inside the true gap may be missed. The edges' error also passes into the formation energies of charged states, and of those with a shallow or localised carrier."]}, "run_times": {"this_property": ["Our DFT code, r²SCAN single point (10 atoms, 100 k-points): 6 s on 4 vCPUs (AMD EPYC).", "Our DFT code, HSE06 single point with band energies (10 atoms, 4×4×4 k-mesh, bands at 1 k-point): 15 s on 16 vCPUs (AMD EPYC).", "Our DFT code, r²SCAN single point with band energies (10 atoms, 200 k-points, bands at 4 k-points): 8 s on 4 vCPUs (AMD EPYC).", "Our DFT code, r²SCAN DFPT Γ-point phonons, permittivity and Born charges with their ground state (10 atoms, 100 k-points, further k-points of its own for the field's response): 16 s on 16 vCPUs (AMD EPYC).", "pydefect, finite-size charge corrections, 17 runs: 2 s each on 4 vCPUs, summing to 34 s.", "Its runs, timed or not, include those on the perfect crystal, and any on an element, but not those behind its hull of competing phases."]}}